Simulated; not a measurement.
{"formula": "Fe2Pd5", "space_group": "C2/c", "property": "magnetic ground state among collinear orders", "method": {"name": "r²SCAN", "program": "dft", "known_error": "On metals of V to Ni other than oxides and halides in our tests, it told rightly whether a magnet has a net moment or is an antiferromagnet in 82 of 96, made strong magnets' net moments 14% too large on average, and gave moments to 13 of 22 that have no magnetic order. Its competing phases and elements may have used any of our builds. Put on one zero, their energies agreed within 0.13 meV per atom in nine of ten, but about one magnetic run in fifty ended in another state."}, "notes": ["The moments are spins alone, and a site's is that within a sphere whose radius is about 0.4 of its atom's shortest bond.", "A label such as Pd1 counts that element's sites, in the structure's order.", "Moments that are too large can reverse the polarisation's sign, as they do in iron.", "r²SCAN puts the magnetic metals Cr, Fe and Co too low in energy beside many of their compounds, so one that has been made can seem unstable, most of all where that element is among its competing phases.", "In our tests r²SCAN made most magnetic metals' net moments too large, a few by over half. A weak moment can be several times too large, and even a large one may not be real."], "caution": "Some of these results are doubtful; see the notes after them.", "structure": {"cell": {"a": 12.267, "b": 4.648, "c": 7.09, "beta": 94.59}, "sites": [["Fe", "8f", 0.0794, 0.1874, 0.1049], ["Pd", "4e", 0, 0.7112, 0.25], ["Pd", "8f", 0.1295, 0.3166, 0.4569], ["Pd", "8f", 0.2152, 0.1709, 0.8218]], "relaxed_in": "r²SCAN", "starting_structure": "a calculated one from the Alexandria database"}, "values": {"magnetic_order": "ferromagnetic", "kind_of_order_is_decided_in_this_method": true, "net_moment_μB_per_formula_unit": 8.28, "magnetisation_T": 0.96, "site_moments_μB": {"Fe": 3.48, "Pd1": 0.33, "Pd2": 0.35, "Pd3": 0.27}, "spin_polarisation_at_fermi_level_percent": -66, "list_of_orders": [{"order": "parallel spins", "energy_meV_per_magnetic_atom": 0}, {"order": "spins opposed in 1/4 of the Fe–Fe pairs at 2.93 Å, none at 2.95 Å, 1/4 at 3.73 Å and none at 4.59 Å", "energy_meV_per_magnetic_atom": 51}, {"order": "spins opposed in none of the Fe–Fe pairs at 2.93 Å, none at 2.95 Å, none at 3.73 Å and all at 4.59 Å", "energy_meV_per_magnetic_atom": 51}, {"order": "spins opposed in all of the Fe–Fe pairs at 2.93 Å, all at 2.95 Å, all at 3.73 Å and none at 4.59 Å", "energy_meV_per_magnetic_atom": 88}]}, "ground_state": {"method": "r²SCAN", "program": "dft", "energy_above_hull_meV_per_atom": 31}, "notes_on_the_results": {"notes": ["By their coarse meshes of k-points, the list's energies can be several meV off.", "The polarisation is averaged over about 0.1 eV, and is negative since it favours the minority spin.", "This is the lowest state found from 16 collinear starts. The list's distances and energies, per Fe, are from rougher runs with fewer k-points, on the structure relaxed from parallel spins. With the two compared states relaxed and with the full k-points, the best other state (spins opposed in none of the pairs at 2.93 Å, none at 2.95 Å, none at 3.73 Å and all at 4.59 Å) lies 47 meV per Fe higher. The list leaves out further states, from +95 up."]}}